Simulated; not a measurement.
{"formula": "MgZnSe2", "space_group": "P-4m2", "property": "point defect", "of": {"defect": "Mg vacancy"}, "method": {"name": "HSE06 supercell at one k-point, with the atoms relaxed from where r²SCAN+rVV10 left them after a search in PBEsol, and corrected for its size, with r²SCAN+rVV10's changes of energy in a larger supercell of 96 atoms", "program": "VASP 6.6.1, with our DFT code for the band gap and the permittivities, and pydefect 0.10.1 for the correction", "known_error": "This sort of defect wasn't checked systematically, but donors' levels deeper than 0.1 eV were 0.3 eV from measured ones on average, and anion vacancies' 0.5 eV; it binds localised holes less deeply than our study in r²SCAN, by up to 2 eV in the widest gaps; those tests had no larger supercell and no relaxation in the hybrid."}, "notes": ["Charges from +4 to −2 were calculated, in a supercell of 48 atoms whose images lie 10.8 Å apart. There, at one mean-value k-point, away from Γ, VASP relaxed 40 defect structures with PBEsol, and then, with r²SCAN+rVV10, the best at each charge that the defect held. A relaxation stops, often at its first step in the second functional, once it is predicted to gain under 4 meV more in the first or 8 meV in the second, and that gain is counted. One that runs out of steps may have up to 50 meV left. The size correction (after Kumagai and Oba) uses a static permittivity of 7.8 to 8.1 by axis.", "The remaining notes are on the crystal's structure and ground state.", "The gap in r²SCAN+rVV10 is typically 20 to 30% too narrow, by our tests."], "caution": "Some of these results are doubtful; see the notes after them.", "structure": {"cell": {"a": 4.08, "c": 5.817}, "sites": [["Mg", "1a", 0, 0, 0], ["Zn", "1c", 0.5, 0.5, 0.5], ["Se", "2g", 0, 0.5, 0.2629]], "relaxed_in": "r²SCAN+rVV10", "starting_structure": "an ordered model of a disordered alloy, made by putting other elements into a structure from the Materials Project or the Crystallography Open Database and relaxing it with the learned potential PET-OMat"}, "values": {"host_band_gap_eV": 2.94, "stable_charges": [3, 2, 0, -2], "further_charges_may_be_stable": true, "transition_levels": [{"charges": "+3/+2", "above_valence_band_eV": 0.06, "below_conduction_band_eV": 2.88}, {"charges": "+2/0", "above_valence_band_eV": 0.69, "below_conduction_band_eV": 2.25}, {"charges": "0/-2", "above_valence_band_eV": 1.16, "below_conduction_band_eV": 1.78}]}, "ground_state": {"method": "r²SCAN+rVV10", "program": "our DFT code", "energy_above_hull_meV_per_atom": 30, "magnetic_order": "none"}, "notes_on_the_results": {"notes": ["VASP then relaxed the perfect cell and eight of the defect's structures in HSE06, on the same lattice but without dispersion forces. The perfect cell's atoms moved by up to 0.01 Å, which gained 0.00 eV, and the defect's structures were given the same moves beforehand. The valence-band top is the perfect cell's highest level, moved by r²SCAN's step from its k-point to the true top, and the gap of 2.9 eV is HSE06's by our DFT code.", "With r²SCAN+rVV10, VASP also relaxed the states that are stable or nearly so in a larger supercell, of 96 atoms whose images lie 14.2 Å apart, and corrected them likewise. That changed their energies by −0.05 eV at +3, +0.02 eV at +2, +0.07 eV at 0, +0.02 eV at −1 and −0.07 eV at −2. HSE06 wasn't run in that cell, and its energies at those charges are given the same changes.", "As the Fermi level rises through the gap, the defect's charge goes from +3 to +2, then 0, then −2. (+3/+2) lies 0.06 eV above the valence-band top and 2.88 eV below the conduction-band bottom. (+2/0) lies 0.69 eV above the valence-band top and 2.25 eV below the conduction-band bottom. It takes more than one electron at once (negative U), and there the charge +1 lies 0.19 eV higher. (0/−2) lies 1.16 eV above the valence-band top and 1.78 eV below the conduction-band bottom. It takes more than one electron at once, but there the charge −1 lies 0.00 eV higher, so near that a negative U isn't shown.", "Counting from the valence-band top, the study from r²SCAN+rVV10's energies, in the same gap, has (+3/+2) at 0.02 eV; (+2/−1) unsettled at 0.58 eV; (−1/−2) at 1.52 eV. That study's energy at a charge of −1 isn't plain r²SCAN's, whose self-interaction tends to spread a carrier. The trapped hole's energy is taken from its orbital, as calculated in the same structure without that carrier.", "At a charge of −2, its 4 nearest Se (at first 2.55 Å away) move about 0.2 Å inwards. At a charge of 0, its 4 nearest Se (at first 2.55 Å away) move by 0.2 to 0.6 Å inwards, and two Se have formed a bond of 2.37 Å. At a charge of +2, one Se atom nearby moves 3.2 Å, into the empty site, and then has 3 Se at 2.50 to 2.64 Å. At a charge of +3, with one unpaired electron and 62% of the atoms' spin on two Se, one Se atom nearby moves 2.7 Å, into the empty site, and then has 3 Se at 2.41 to 2.64 Å.", "At a charge of +4 it can rearrange, but the best such structure that was found misses being stable by 0.59 eV where it comes nearest: one Se atom nearby moves 2.6 Å, into the empty site, and then has 3 Se at 2.36 to 2.39 Å.", "The defect's own relaxation in HSE06 gained 0.04 eV at +4, 0.03 eV at +3, 0.02 eV at +2, 0.02 eV at +1, 0.01 eV at 0, 0.05 eV at −1 and 0.00 eV at −2. With self-interaction taken out, the study in r²SCAN traps a hole 1.52 eV from the valence-band top, at a charge of −1. Methods can differ by half an eV or more on such a carrier, even on one structure.", "The following capture's numbers are only for information, and aren't settled, since one of its two states isn't counted as stable. At a charge of 0 the defect can capture an electron from the conduction-band bottom, which frees 1.77 eV. The atoms then move, by 14.6 amu^½ Å in mass-weighted distance, and give 2.07 eV to phonons, which is more than that, so it gives off no light. Of that relaxation, 0.18 eV is the correction for the cell's size, mostly for the ions' polarisation beyond it. The motion and its forces are only those within the cell. By the forces that set off that motion, the phonons' mean energy is 17 meV, and so the Huang–Rhys factor is 119. The two states' parabolas cross 0.01 eV up, which is the classical barrier to capture without light. Any error in HSE06's gap passes into these energies. This capture is at the level (0/−1), 1.17 eV above the valence-band top and 1.77 eV below the conduction-band bottom. That isn't among the levels above, since the state at a charge of −1 misses being stable by 0.00 eV where it comes nearest. In that state, with one unpaired electron and 78% of the atoms' spin on two Se, its 4 nearest Se (at first 2.55 Å away) move about 0.15 Å inwards.", "At a charge of 0 or above, the vacancy's holes can bond the anions around it in many ways. So further starting structures brought those anions together, or moved one towards the empty site. The most promising new structures, if any, were also relaxed in r²SCAN+rVV10, and count where it finds them clearly lower. A still lower one isn't ruled out. That near the valence-band top, and at so high a charge, (+3/+2) may not lie in the gap at all, given the error of the correction for the cell's size.", "At a charge of +2 and +3 it has in effect become Se on Mg's site beside a vacancy of Se. No barrier to that change was calculated, so a plain vacancy may persist, with other levels. Only the nearest neighbours are listed, so longer bonds may be left out.", "HSE06 often makes so wide a gap too narrow, by a few tenths of an eV or, in the widest, by over 2 eV, so levels may lie further from one edge or both than is given, and one just inside the true gap may be missed.", "The remaining notes are on the crystal's structure and ground state.", "Another structure of this formula, one from Alexandria in space group Pna2_1, lies 6 meV per atom below the crystal."]}, "run_times": {"this_property": ["Our DFT code, r²SCAN single point, 2 runs (4 atoms): 5 s (96 k-points) and 6 s (392 k-points) on 4 vCPUs (AMD EPYC).", "Our DFT code, r²SCAN single point with band energies, 3 runs (4 atoms): from 4 s (96 k-points, bands at 3 k-points) to 8 s (96 k-points, bands at 78 k-points) on 4 vCPUs (AMD EPYC), summing to 17 s.", "Our DFT code, HSE06 single point with band energies (4 atoms, 108 k-points, bands at 1 k-point): 15 s on 16 vCPUs (AMD EPYC).", "Our DFT code, r²SCAN DFPT Γ-point phonons, permittivity and Born charges with their ground state (4 atoms, 150 k-points, further k-points of its own for the field's response): 31 s on 4 vCPUs (AMD EPYC).", "pydefect, finite-size charge corrections, 60 runs: 2 to 3 s each on 4 vCPUs, summing to 2.4 min.", "Its runs, timed or not, include those on the perfect crystal, and the semilocal search for the defect's structures."]}}